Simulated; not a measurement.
{"formula": "BaHf(PO4)2", "space_group": "C2/m", "property": "point defect", "of": {"defect": "Hf on Ba's site"}, "method": {"name": "r²SCAN supercell at one k-point, searched from several starting structures in PBEsol, corrected for its size, and set against HSE06's band edges", "program": "VASP 6.6.1, with our DFT code for the band edges and the permittivity, and pydefect 0.10.1 for the correction"}, "notes": ["Charges from +2 to 0 were calculated, in a supercell of 48 atoms whose images lie 9.5 Å apart. There, at one mean-value k-point, away from Γ, VASP relaxed eleven defect structures with PBEsol, and then, with r²SCAN, the best at each charge that the defect held. A relaxation stops, often at its first step in the second functional, once it is predicted to gain under 4 meV more in the first or 8 meV in the second, and that gain is counted. One that runs out of steps may have up to 50 meV left. The size correction (after Kumagai and Oba) uses a static permittivity of 8.1 to 17.8 by axis.", "The band edges are HSE06's, by our DFT code, 6.8 eV apart. Aligned by the mean electrostatic potential, HSE06's valence-band top lies 0.81 eV below r²SCAN's, and its conduction-band bottom 0.43 eV above r²SCAN's, whose gap is 5.58 eV with the supercell's settings. These values leave out spin–orbit coupling, which narrows the ground state's gap by 0.02 eV. Unless it is said below, a deep level stays put while those edges move, so its depth changes by that edge's shift.", "Only the nearest neighbours are listed, so longer bonds may be left out.", "The remaining notes are on the crystal's structure and ground state.", "The gap in r²SCAN is typically 20 to 30% too narrow, by our tests."], "caution": "Some of these results are doubtful; see the notes after them.", "values": {"stable_charges": null, "transition_levels": null, "formation_energy_with_fermi_level_at_valence_band_top_eV": null, "formation_energy_with_fermi_level_in_mid_gap_eV": null}, "structure": {"cell": {"a": 8.546, "b": 5.313, "c": 7.892, "beta": 93.46}, "sites": [["Ba", "2a", 0, 0, 0], ["Hf", "2c", 0, 0, 0.5], ["P", "4i", 0.3636, 0, 0.719], ["O", "4i", 0.2282, 0, 0.5828], ["O", "4i", 0.313, 0, 0.8991], ["O", "8j", 0.0349, 0.2637, 0.3111]], "relaxed_in": "r²SCAN", "starting_structure": "a calculated one from the Materials Project"}, "ground_state": {"method": "r²SCAN", "program": "our DFT code", "energy_above_hull_meV_per_atom": 0, "magnetic_order": "none"}, "notes_on_the_results": {"notes": ["The defect's levels aren't settled, since at a charge of +2 the whole cell rearranged. Started from the same rearrangement, the perfect supercell gains nothing that matters in PBEsol, so the rearrangement is the defect's own, and reaches too far for this cell.", "The study goes on without counting those runs of the defect, so none of the numbers below is settled. As the Fermi level rises through the gap, the defect's charge goes from +2 to +1, then 0. (+2/+1) lies 3.21 eV above the valence-band top and 3.62 eV below the conduction-band bottom. (+1/0) lies 5.38 eV above the valence-band top and 1.45 eV below the conduction-band bottom.", "At a charge of +2, it has 5 O at 1.98 to 2.24 Å, where Ba had 10 O at 2.83 to 3.18 Å (of which 5 O are now 3.51 to 4.49 Å away), and lies 1.3 Å off the site, and 2 O atoms have moved 0.6 to 0.7 Å off their sites. At a charge of +1, with one unpaired electron and 94% of the atoms' spin on one Hf, it has 5 O at 1.99 to 2.24 Å, where Ba had 10 O at 2.83 to 3.18 Å (of which 5 O are now 3.99 to 4.40 Å away), and lies 1.5 Å off the site. At a charge of 0, it has 5 O at 2.03 to 2.28 Å, where Ba had 10 O at 2.83 to 3.18 Å (of which 5 O are now 4.01 to 4.47 Å away), and lies 1.5 Å off the site.", "Formation energy, not settled: 3.68 eV with the Fermi level in mid-gap (−2.94 eV at the valence-band top and 5.64 eV at the conduction-band bottom), under the conditions of growth that favour the defect most, with chemical potentials, counted from the elements at 0 K, of −4.24 eV for Hf and −4.35 eV for Ba, in equilibrium with elemental P, solid BaHf₄(PO₄)₆ (structure by analogy) and solid HfO₂ from the Materials Project. Under the conditions that favour it least, it costs 3.04 eV more. Where the energy is below zero, the defect would form until it had moved the Fermi level.", "At a charge of +2 the defect can capture an electron from the conduction-band bottom, which frees 3.62 eV. Its luminescence isn't settled, since its levels aren't, so these numbers are only for information. The atoms then rearrange, by 34.4 amu^½ Å in mass-weighted distance, and give 1.36 eV to phonons, so the emission peaks at 2.26 eV. Of that relaxation, 0.73 eV is the correction for the cell's size, mostly for the ions' polarisation beyond it. The motion and its forces are only those within the cell. An atom moves by 1.5 Å or more, so that distance is too long if a like site lies nearer. By the forces that set off that motion, the phonons' mean energy is 74 meV, and so the Huang–Rhys factor is 18. That makes the band 0.74 eV wide at half its height in the cold, and 0.79 eV at 300 K. The two states' parabolas cross 0.94 eV up, which is the classical barrier to capture without light. Any error in HSE06's gap passes into these energies.", "At a charge of +2 at least one starting structure didn't settle, or rearranged the whole cell, and is left out. Where Hf has a partly filled d or f shell, its levels are less sure, since r²SCAN misplaces such a shell. No run was made at a negative charge, since the search stops where PBEsol shows no level of the defect's own for more electrons, so such a state isn't ruled out.", "These further numbers aren't settled. Another state at a charge of +2 isn't counted, since the whole cell rearranged. If it is counted, then by r²SCAN's own states, at +2, +1 and 0, (+2/+1) lies 1.95 eV below the conduction-band bottom. The formation energy in mid-gap is then 2.22 eV, under the conditions of growth that favour the defect most."], "on_the_method": {"known_error": "This sort of defect wasn't checked systematically, but donors' levels deeper than 0.1 eV were 0.4 eV from measured ones on average, and anion vacancies' 0.6 eV; formation energies were 0.5 eV off for Schottky and Frenkel pairs, nearly all in halides, and a like calculation of neutral oxygen vacancies was 0.8 eV off."}}, "run_times": {"this_property": ["Our DFT code, r²SCAN single point (12 atoms, 48 k-points): 9 s on 4 vCPUs (AMD EPYC).", "Our DFT code, HSE06 single point with band energies (12 atoms, 30 k-points, bands at 3 k-points): 56 s on 16 vCPUs (AMD EPYC).", "Our DFT code, r²SCAN single point with band energies (12 atoms, 108 k-points, bands at 4 k-points): 10 s on 4 vCPUs (AMD EPYC).", "Our DFT code, r²SCAN DFPT Γ-point phonons, permittivity and Born charges with their ground state (12 atoms, 48 k-points, further k-points of its own for the field's response): 26 s on 16 vCPUs (AMD EPYC).", "pydefect, finite-size charge corrections, 11 runs: 2 s each on 4 vCPUs (AMD EPYC), summing to 22 s.", "Its runs, timed or not, include those on the perfect crystal, and any on an element, but not those behind its hull of competing phases."]}}